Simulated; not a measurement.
{"formula": "NaLiIrF6", "space_group": "P-31c", "property": "orbital make-up of the electronic states", "method": {"name": "r²SCAN, with Löwdin's projections of the states", "program": "our DFT code", "known_error": "In our tests on 61 crystals, our DFT code and VASP agreed within 0.05 eV on a centre and 1 point on a share nine times in ten, but another choice of orbitals often changes a share by 10 to 60% of itself, and typically moves a centre by 0.1 eV, or by 0.3 for an early metal's d and 0.7 for a metal's p."}, "notes": ["Our DFT code projects the states on free atoms' orbitals, made orthogonal by Löwdin's method, and our own script averages over energy, so counts and shares are approximate.", "A shell's centre is the mean energy of the middle 80% of its filled states, over all its element's atoms, and its marks are the means around their 10% and 90% points. Its count includes its share of the bonds, so a formally empty shell has one too.", "What a shell has below the lowest energy that is counted, as in the 2s bands of N, O and F, is left out, so its count can be short.", "Energies are from the valence-band top, and states are counted down to −12 eV. A shell may have gaps between its marks, so its centre is a mean and needn't be a level. Weight in a distant band can pull a mark far out, and the centre too.", "The shares of the highest filled and the lowest empty state are means over any states that are degenerate with them. Those within 0.3 eV can differ, since a flatter band nearby can outweigh that state.", "The rest of the states lies in shells that aren't named, such as most elements' outer s, or in no orbital, as between the atoms. Most metals' empty p shells aren't projected on, so their neighbours' counts and shares take in part of that weight.", "These states are calculated without spin–orbit coupling, which would split Ir 5d.", "The remaining notes are on the crystal's structure and ground state.", "The magnetic orders were compared without spin–orbit coupling, which is strong on Ir, and can change which is lowest.", "r²SCAN can choose the wrong magnetic order, or give one to a crystal that really has none."], "caution": "The crystal's structure or ground state is in some doubt; see the notes after the results.", "values": {"filled_shells": {"Ir 5d": {"electrons_per_atom": 6.4, "centre_eV": -3.31, "lower_mark_eV": -7.0, "upper_mark_eV": -0.1}, "F 2p": {"electrons_per_atom": 5.6, "centre_eV": -4.54, "lower_mark_eV": -6.6, "upper_mark_eV": -2.9}}, "shares_within_0.3_eV_of_the_valence_band_top_percent": {"Ir 5d": 67, "F 2p": 32, "the rest": 1}, "shares_within_0.3_eV_of_the_conduction_band_bottom_percent": {"Ir 5d": 73, "F 2p": 26, "the rest": 1}, "shares_of_the_highest_filled_state_percent": {"Ir 5d": 65, "F 2p": 34, "the rest": 1}, "shares_of_the_lowest_empty_state_percent": {"Ir 5d": 76, "F 2p": 23, "the rest": 2}, "other_spins_edge_below_the_valence_band_top_eV": 0.28, "other_spins_edge_above_the_conduction_band_bottom_eV": 2.79, "top_and_bottom_have_opposite_spins": false}, "structure": {"cell": {"a": 5.189, "c": 9.748}, "sites": [["Na", "2b", 0, 0, 0], ["Li", "2c", "1/3", "2/3", 0.25], ["Ir", "2d", "2/3", "1/3", 0.25], ["F", "12i", 0.013, 0.3589, 0.6409]], "relaxed_in": "r²SCAN", "starting_structure": "a calculated one from the Alexandria database"}, "ground_state": {"method": "r²SCAN", "program": "our DFT code", "energy_above_hull_meV_per_atom": 11, "magnetic_order": "ferromagnetic", "kind_of_order_is_decided_in_this_method": false}, "notes_on_the_results": {"notes": ["The remaining notes are on the crystal's structure and ground state.", "The magnetic order is undecided, since the lowest states are too close to rank with confidence.", "Without a U, the gap in r²SCAN of a compound with moments on an open d shell can be several times too narrow.", "Spin–orbit coupling takes the ground state's largest spin moment from 0.52 to 0.30 μB."]}, "run_times": {"this_property": ["Our DFT code, r²SCAN single point with density of states (18 atoms, 147 k-points, 1,014-point k-mesh for the density of states, spin-polarised): 52 s on 16 vCPUs (Intel Xeon)."]}}